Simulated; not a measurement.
{"formula": "InP4N7", "space_group": "Pmn2_1", "property": "piezoelectric response", "method": {"name": "r²SCAN, from the Berry phases and stresses of strained cells, the Born charges and the vibrations at Γ, at 0 K", "program": "dft", "known_error": "In our tests of r²SCAN on three crystals like wurtzite, d₃₃ was 2 to 20% from the measured one, and a soft crystal's coefficients, or those whose electrons' and atoms' parts largely cancel, can be much further off."}, "notes": ["The coefficients are the independent ones of one domain, in Voigt's notation, with x along a and y in the plane of a and b. e is for a held strain, and d for a free crystal. Both change sign in the inverted crystal.", "The remaining notes are on the crystal's structure and ground state.", "The gap in r²SCAN is typically 20 to 30% too narrow, by our tests."], "caution": "Some of these results are doubtful; see the notes after them.", "values": {"largest_longitudinal_e_C_per_m2": 0.36, "largest_longitudinal_d_pC_per_N": 1.3, "largest_shear_d_pC_per_N": 2.2, "size_of_hydrostatic_d_pC_per_N": 3.6, "largest_longitudinal_g_mV_m_per_N": 11.4, "largest_thickness_coupling_k2_percent": 0.4, "largest_shear_thickness_coupling_k2_percent": 0.5, "largest_clamped_film_e31f_C_per_m2": 0.64, "largest_harvesting_figure_GPa": 3.1, "e_C_per_m2": {"e15": -0.11, "e24": -0.05, "e31": -0.66, "e32": -0.53, "e33": -0.08}, "d_pC_per_N": {"d15": -1.2, "d24": -0.6, "d31": -2.2, "d32": -1.6, "d33": 0.3}, "elastic_constants_GPa": {"C11": 252, "C12": 63.9, "C13": 46.8, "C22": 245, "C23": 33.0, "C33": 282, "C44": 83.6, "C55": 96.6, "C66": 95.2}}, "structure": {"cell": {"a": 12.233, "b": 4.982, "c": 4.672}, "sites": [["In", "2a", 0, 0.1729, 0], ["P", "4b", 0.119, 0.673, 0.4816], ["P", "4b", 0.2477, 0.8212, 0.9547], ["N", "2a", 0, 0.7485, 0.3692], ["N", "4b", 0.1345, 0.7532, 0.8101], ["N", "4b", 0.1511, 0.3699, 0.4084], ["N", "4b", 0.2133, 0.8794, 0.3066]], "relaxed_in": "r²SCAN", "starting_structure": "a calculated one from the Alexandria database"}, "ground_state": {"method": "r²SCAN", "program": "dft", "energy_above_hull_meV_per_atom": 61, "magnetic_order": "none"}, "notes_on_the_results": {"notes": ["The longitudinal e is largest in size along (x, y, z) = (0.80, 0.00, 0.61), at −0.36 C/m². Of that, +0.18 comes from the electrons with the atoms held, and −0.54 from the atoms' shifts, to which the vibration at 1156 cm⁻¹ (80% N and 20% P, by kinetic energy) gives −0.36.", "A plate's most nearly longitudinal thickness vibration has a coupling k² of up to 0.4%, with the plate's normal along (x, y, z) = (0.82, 0.00, 0.57). Along it, the static permittivity with the cell held is 12.6, and the stiffness against stretching is 250 GPa. A shear thickness vibration's k² is up to 0.5%, with the normal along (x, y, z) = (0.54, 0.00, 0.84). Its motion is along (x, y, z) = (0.88, 0.00, −0.48), with an e of 0.26 C/m² in size and a stiffness at zero field of 107 GPa. The static permittivity along that normal is 14.0.", "In a film that its substrate holds in the plane, the transverse coefficient e₃₁,f, which is the charge on its faces for a stretch in the plane, is up to 0.64 C/m² in size, with the film's normal along c. With that normal, e₃₁,f is −0.64 C/m² for a stretch along (x, y, z) = (1.00, 0.00, 0.00), against −0.52 for one across that. Of the −0.64, +0.41 comes from the electrons with the atoms held, and −1.05 from the atoms' shifts. The harvesting figure e₃₁,f²/ε is up to 3.1 GPa, with the normal along c, where the film's relative permittivity is 15.1.", "In size, the largest longitudinal d is 1.3 pC/N, along (x, y, z) = (0.83, 0.00, 0.56). The largest voltage coefficient g of a plate with electrodes on its faces, which is d over the free crystal's permittivity, both along its normal, is 11.4 mV m/N, along (x, y, z) = (0.85, 0.00, 0.52). The largest shear coefficient of any cut is 2.2 pC/N in size, with the field along (x, y, z) = (0.53, 0.00, 0.85), and the shear in a plane that contains the field. The hydrostatic coefficient, which is the polarisation that an equal pressure on all sides gives, is 3.6 pC/N in size. For a field along the polar axis, in whichever sense gives the larger result, the least of the three principal strain coefficients is −0.3 pC/N. That is no further from zero than its error of 0.8 pC/N, so its sign isn't settled."]}, "run_times": {"this_property": ["r²SCAN DFPT Γ-point phonons, permittivity and Born charges with their ground state (24 atoms, 32 k-points, further k-points of its own for the field's response): 48 s on 16 vCPUs (AMD EPYC).", "r²SCAN single point with Berry-phase polarisation, 7 runs (24 atoms, 60 k-points): 21 to 31 s each on 4 vCPUs (AMD EPYC), summing to 2.9 min.", "Together these used 24 vCPU-minutes."]}}